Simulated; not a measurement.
{"formula": "Ag2Cr3NbS8", "space_group": "P1", "property": "orbital make-up of the electronic states", "method": {"name": "r²SCAN, with Löwdin's projections of the states", "program": "our DFT code", "known_error": "In our tests on 61 crystals, our DFT code and VASP agreed within 0.05 eV on a centre and 1 point on a share nine times in ten, but another choice of orbitals often changes a share by 10 to 60% of itself, and typically moves a centre by 0.1 eV, or by 0.3 for an early metal's d and 0.7 for a metal's p."}, "notes": ["Our DFT code projects the states on free atoms' orbitals, made orthogonal by Löwdin's method, and our own script averages over energy, so counts and shares are approximate.", "A shell's centre is the mean energy of the middle 80% of its filled states, over all its element's atoms, and its marks are the means around their 10% and 90% points. Its count includes its share of the bonds, so a formally empty shell has one too.", "The shares of the highest filled and the lowest empty state are means over any states that are degenerate with them. Those within 0.3 eV can differ, since a flatter band nearby can outweigh that state.", "The rest of the states lies in shells that aren't named, such as most elements' outer s, or in no orbital, as between the atoms. Most metals' empty p shells aren't projected on, so their neighbours' counts and shares take in part of that weight.", "The remaining notes are on the crystal's structure and ground state.", "r²SCAN can choose the wrong magnetic order, or give one to a crystal that really has none."], "caution": "The crystal's structure or ground state is in some doubt; see the notes after the results.", "values": {"filled_shells": {"Ag 4d": {"electrons_per_atom": 9.8, "centre_eV": -3.25, "lower_mark_eV": -4.6, "upper_mark_eV": -1.9}, "Cr 3d": {"electrons_per_atom": 4.7, "centre_eV": -2.1, "lower_mark_eV": -5.4, "upper_mark_eV": -0.6}, "Nb 4d": {"electrons_per_atom": 3.7, "centre_eV": null, "lower_mark_eV": null, "upper_mark_eV": -1.3}, "S 3p": {"electrons_per_atom": 4.6, "centre_eV": -2.9, "lower_mark_eV": -5.0, "upper_mark_eV": -0.8}}, "shares_within_0.3_eV_of_the_valence_band_top_percent": {"S 3p": 64, "Cr 3d": 22, "Ag 4d": 6, "Nb 4d": 4, "the rest": 5}, "shares_within_0.3_eV_of_the_conduction_band_bottom_percent": {"Nb 4d": 50, "Cr 3d": 21, "S 3p": 21, "Ag 4d": 1, "the rest": 7}, "shares_of_the_highest_filled_state_percent": {"S 3p": 82, "Ag 4d": 5, "Nb 4d": 5, "Cr 3d": 5, "the rest": 3}, "shares_of_the_lowest_empty_state_percent": {"Nb 4d": 50, "Cr 3d": 23, "S 3p": 18, "Ag 4d": 1, "the rest": 8}}, "structure": {"cell": {"a": 6.048, "b": 6.917, "c": 14.609, "alpha": 102, "beta": 102.31, "gamma": 90.41}, "sites": [["Ag", "1a", 0, 0, 0], ["Ag", "1a", 0.0779, 0.6105, 0.5046], ["Ag", "1a", 0.2553, 0.3705, 0.0052], ["Ag", "1a", 0.8432, 0.9842, 0.5005], ["Cr", "1a", 0.1596, 0.5702, 0.7532], ["Cr", "1a", 0.1603, 0.082, 0.7509], ["Cr", "1a", 0.2047, 0.4287, 0.2525], ["Cr", "1a", 0.6616, 0.8172, 0.748], ["Cr", "1a", 0.6956, 0.1663, 0.2512], ["Cr", "1a", 0.7069, 0.6799, 0.2496], ["Nb", "1a", 0.2539, 0.907, 0.2554], ["Nb", "1a", 0.6151, 0.3448, 0.7543], ["S", "1a", 0.0388, 0.3667, 0.8481], ["S", "1a", 0.0418, 0.866, 0.8415], ["S", "1a", 0.2627, 0.2835, 0.6455], ["S", "1a", 0.2768, 0.7841, 0.6601], ["S", "1a", 0.4226, 0.2224, 0.351], ["S", "1a", 0.4391, 0.7149, 0.3588], ["S", "1a", 0.4885, 0.3845, 0.1604], ["S", "1a", 0.4897, 0.875, 0.1448], ["S", "1a", 0.5394, 0.6295, 0.8572], ["S", "1a", 0.5449, 0.1106, 0.8479], ["S", "1a", 0.779, 0.033, 0.6587], ["S", "1a", 0.7833, 0.5274, 0.6548], ["S", "1a", 0.9112, 0.4648, 0.3414], ["S", "1a", 0.9229, 0.9673, 0.3462], ["S", "1a", 0.9866, 0.6343, 0.1548], ["S", "1a", 0.9884, 0.1361, 0.162]], "relaxed_in": "r²SCAN", "starting_structure": "a calculated one from the Alexandria database"}, "ground_state": {"method": "r²SCAN", "program": "our DFT code", "energy_above_hull_meV_per_atom": 19, "magnetic_order": "antiferromagnetic"}, "notes_on_the_results": {"notes": ["Part of Nb 4d lies far down, among the s bands, which pull its lower mark down to −9.9 eV, and can pull its centre too, which comes out at −3.80 eV, so neither is given as a value.", "Energies are from the valence-band top, and states are counted down to −12 eV, or −17 for Cr 3d, Nb 4d and S 3p. A shell may have gaps between its marks, so its centre is a mean and needn't be a level. Weight in a distant band can pull a mark far out, and the centre too.", "The remaining notes are on the crystal's structure and ground state.", "Another structure of this formula, one from the Materials Project in space group C2, lies 7 meV per atom below the crystal.", "Without a U, the gap in r²SCAN of a compound with moments on an open d shell can be several times too narrow."]}, "run_times": {"this_property": ["Our DFT code, r²SCAN single point with density of states (56 atoms, 45 k-points, 200-point k-mesh for the density of states, spin-polarised): 31 min on 16 vCPUs (AMD EPYC)."]}}